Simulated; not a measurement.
{"formula": "CoNiSi4", "space_group": "R-3m", "property": "surface energy and work function", "of": {"face": "(0 0 0 1)", "terminations": ["Si, with Ni at 0.80 Å beneath it as cut", "Si, with Co at 0.73 Å beneath it as cut"]}, "method": {"name": "r²SCAN on a slab", "program": "dft", "known_error": "In our r²SCAN tests, work functions were 0.2 eV too low on average and up to 0.7 (37 faces of 16 crystals), and five elements' mean surface energies within 21% of measurement; compounds' are untested."}, "notes": ["The slab has no spin, so any moment that Co or Ni would take up at the face is left out.", "The surface stress is rough: in our test on one face of a metal, it went from 0.8 to 1.9 N/m with the mesh and the thickness.", "The cut breaks 24.3 Si–Si (2.67 Å), 8.1 Co–Si (2.28 Å) and 8.1 Ni–Si (2.35 Å) bonds per nm², for the two new faces together.", "The slab's two sides differ, so its energy and stress are their means, and any pair of numbers is in the order of the terminations.", "The slab is bare and stoichiometric. A learned potential (PET-OMat) chose its cut and starting positions, from which r²SCAN relaxed it, with its middle held. A reconstruction may have been missed, and no other thickness was tried."], "values": {"mean_surface_energy_J_per_m2": 1.5, "work_function_eV": [4.85, 5.2], "mean_tensile_surface_stress_averaged_over_directions_N_per_m": 1.1, "outer_atoms_move_out_from_slab_middle_A": [{"Si": -0.13}, {"Si": -0.05}]}, "structure": {"cell": {"a": 3.772, "c": 18.473}, "sites": [["Co", "3a", 0, 0, 0], ["Ni", "3b", 0, 0, 0.5], ["Si", "6c", 0, 0, 0.1232], ["Si", "6c", 0, 0, 0.373]], "relaxed_in": "r²SCAN", "starting_structure": "a calculated one from the Materials Project", "slab": {"atoms": 18, "thickness_A": 18.5, "surface_cell": {"a": 3.77, "b": 3.77, "gamma": 120.0}}}, "ground_state": {"method": "r²SCAN", "program": "dft", "energy_above_hull_meV_per_atom": 0, "magnetic_order": "none"}, "run_times": {"this_property": ["The learned potential PET-OMat, first guess at the structure, which DFT may not use (6 atoms): 11 s on 4 vCPUs (AMD EPYC).", "The learned potential PET-OMat, screening and relaxations of candidate slabs, 3 runs (at most 112 atoms): from 25 s (1 face) to 2.6 min (13 faces) on 16 vCPUs, summing to 3.8 min.", "r²SCAN relaxation in a fixed cell, 4 runs (cell with vacuum): from 12 s (18 atoms, 100 k-points, 5 steps) to 68 s (60 atoms, 30 k-points, 5 steps) on 16 vCPUs (AMD EPYC), summing to 2.9 min.", "r²SCAN single point, 4 runs: from 18 s (6 atoms, 2,475 k-points) to 2.5 min (30 atoms, 135 k-points, cell with vacuum) on 4 vCPUs, summing to 4.5 min.", "r²SCAN single point, 4 runs: from 13 s (18 atoms, 225 k-points, cell with vacuum) to 1.8 min (60 atoms, 72 k-points, cell with vacuum) on 16 vCPUs (AMD EPYC), summing to 3.9 min.", "Together these used 3.1 vCPU-hours.", "These runs were for 4 cuts of its faces together."]}}